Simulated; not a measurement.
{"formula": "CaSnO3", "space_group": "R-3c", "property": "spin–orbit splittings at the band edges", "method": {"name": "r²SCAN with spin–orbit coupling", "program": "dft", "known_error": "In our tests on 11 semiconductors with no atom heavier than tellurium, r²SCAN's split-off energies were typically 5% under the measured ones (in Carrier and Wei, arXiv:cond-mat/0403409), while its gaps are usually too narrow, and its spin splittings have had only one test against measurement (Sakano et al., arXiv:1205.3005)."}, "notes": ["The bands, and so the gap, were made self-consistent with spin–orbit coupling, with no atom moved.", "The crystal has an inversion, which with time reversal keeps every level twofold, so no band's spins are split.", "Coordinates of k are in the reciprocal axes of the conventional cell.", "The remaining notes are on the crystal's structure and ground state.", "The gap in r²SCAN is typically 20 to 30% too narrow, by our tests."], "structure": {"cell": {"a": 5.639, "c": 13.65}, "sites": [["Ca", "6a", 0, 0, 0.25], ["Sn", "6b", 0, 0, 0], ["O", "18e", 0.4081, 0, 0.25]], "relaxed_in": "r²SCAN", "starting_structure": "a calculated one from the Open Quantum Materials Database"}, "values": {"r²SCAN_gap_without_the_coupling_eV": 3.15, "r²SCAN_gap_with_the_coupling_eV": 3.15, "valence_top_at": "zone-boundary point k = (0, 0.5, 1)", "conduction_bottom_at": "Γ", "valence_spin_splitting_meV": 0, "valence_spin_splitting_coefficient_α_eV_Å": 0, "conduction_spin_splitting_meV": 0, "conduction_spin_splitting_coefficient_α_eV_Å": 0}, "measured": ["Measured on CaSnO3 (Pnma): band gap 4.4 eV (powder, diffuse reflectance).", "Measured on CaSnO3 (orthorhombic perovskite, Pnma): band gap 4.4 eV.", "Measured on CaSnO3 (Pnma): band gap 4.6 eV (powder, diffuse reflectance)."], "ground_state": {"method": "r²SCAN", "program": "dft", "energy_above_hull_meV_per_atom": 35, "magnetic_order": "none"}, "notes_on_the_results": {"notes": ["Without the coupling, neither edge is a threefold level that lies clear of the other bands, so no split-off energy is given.", "The remaining notes are on the crystal's structure and ground state.", "The crystal lies 35 meV per atom above another structure of this formula, a measured one (COD 9015404) in space group Pnma."]}, "run_times": {"this_property": ["r²SCAN+SOC single point with band energies (10 atoms, 4×4×4 k-mesh, with a search for the band edges over many further k-points): 6 s on 16 vCPUs (AMD EPYC)."]}}